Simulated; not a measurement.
{"material": "amorphous In₄₅Zn₃₂Ge₂₃ oxide", "nominal_atomic_percent": {"Ge": 9.37, "In": 18.33, "O": 59.27, "Zn": 13.03}, "how_its_cells_were_made": "The learned potential PET-MAD-S 1.6 cooled 6 melts of about 98 atoms (starting temperature 3500 to 4200 K) at 78 to 240 K/ps, with its pressure corrected to DFT's, to 45% of their starting temperature, and then to 300 K in a few ps. VASP, in r²SCAN+rVV10 without spin, then relaxed each glass's atoms and volume at 0 K. Springs kept the hot anions from pairing. So fast a quench leaves more disorder than a real glass has, and the composition may really crystallise or unmix.", "cell": "Number 2 of 6. One cell's values scatter about the glass's.", "atoms_in_the_cell": {"Ge": 9, "In": 18, "O": 58, "Zn": 13}, "structure": {"method": "A learned potential's quench, last relaxed in r²SCAN+rVV10 by our DFT code.", "cubic_cell_side_angstrom": 10.814, "positions_angstrom": {"Ge": [[9.81, 10.52, 10.53], [1.04, 8.44, 2.22], [1.14, 7.0, 6.72], [3.94, 0.1, 2.79], [6.45, 1.64, 3.82], [10.57, 5.62, 1.35], [8.3, 5.17, 10.06], [7.23, 5.8, 7.38], [5.59, 1.12, 9.7]], "In": [[1.99, 7.44, 9.97], [5.59, 3.26, 6.91], [9.74, 9.07, 4.92], [4.96, 5.94, 9.81], [8.49, 8.2, 1.52], [10.76, 2.56, 10.36], [9.14, 5.9, 4.6], [4.83, 8.95, 10.71], [2.61, 1.78, 7.77], [9.86, 0.68, 2.67], [10.28, 0.43, 7.6], [6.64, 8.38, 5.09], [1.81, 0.52, 4.92], [5.69, 3.69, 1.24], [7.17, 0.19, 6.67], [0.54, 3.62, 3.46], [3.05, 5.63, 1.82], [2.2, 0.04, 10.47]], "O": [[0.48, 2.28, 7.98], [9.29, 3.86, 9.51], [2.14, 2.54, 5.73], [1.29, 5.81, 0.44], [4.02, 4.39, 0.29], [9.15, 8.86, 10.34], [6.44, 1.75, 8.28], [6.03, 1.63, 5.53], [3.01, 5.85, 8.98], [1.6, 5.33, 6.6], [5.28, 5.46, 2.36], [8.73, 1.61, 6.72], [3.94, 0.83, 9.28], [6.07, 7.66, 9.64], [0.17, 9.62, 3.22], [2.65, 7.85, 6.35], [3.9, 10.57, 1.07], [3.21, 9.07, 9.31], [5.52, 5.69, 7.72], [5.52, 2.96, 3.17], [5.09, 7.42, 4.22], [0.55, 7.41, 8.35], [10.55, 7.27, 5.67], [6.32, 10.35, 10.0], [10.58, 3.75, 1.29], [3.85, 3.43, 8.05], [5.75, 0.18, 3.04], [7.87, 10.04, 4.93], [8.33, 6.33, 8.71], [1.97, 2.24, 10.15], [5.79, 9.36, 6.93], [6.44, 8.71, 1.49], [0.14, 0.68, 0.79], [10.17, 4.07, 5.25], [2.45, 4.29, 3.19], [3.95, 7.18, 0.63], [8.16, 1.76, 3.55], [7.62, 4.52, 4.41], [10.48, 7.53, 1.59], [6.67, 4.66, 10.38], [1.62, 9.01, 0.67], [8.61, 9.59, 7.7], [0.2, 10.33, 5.92], [8.42, 7.73, 3.65], [6.1, 1.8, 0.43], [3.12, 1.51, 3.34], [3.1, 9.8, 3.84], [7.55, 4.07, 7.18], [2.93, 0.08, 6.68], [8.89, 5.96, 0.68], [7.73, 6.87, 6.13], [9.16, 1.13, 9.65], [8.65, 10.46, 1.37], [10.56, 5.53, 3.1], [0.27, 1.65, 3.88], [4.55, 4.4, 5.5], [0.4, 10.31, 9.3], [2.15, 7.33, 2.99]], "Zn": [[6.74, 10.77, 1.23], [3.48, 3.18, 4.37], [3.5, 5.24, 7.05], [9.65, 8.17, 8.58], [5.45, 7.34, 2.29], [3.24, 7.96, 4.5], [2.78, 3.95, 9.72], [3.73, 9.34, 7.41], [8.59, 2.97, 5.23], [6.98, 8.92, 8.6], [8.32, 2.59, 8.39], [0.66, 3.61, 6.55], [5.81, 5.02, 4.17]]}}, "density": {"method": "The volume that VASP's r²SCAN+rVV10 gave after the learned potential's quench.", "known_error": "It was 4% from the measured density (root mean square) in 45 oxide glasses and dense films.", "g_per_cm3": 5.91}, "thermal_conductivity": {"method": "Calculated by the harmonic theory of Allen and Feldman, in r²SCAN+rVV10 without spin, by our plane-wave PAW DFT code. That relaxed the cell's atoms again at its volume, to 0.003 eV/Å, and found its force constants by perturbation theory, at 500 eV and Γ. They were interpolated to 4×4×4 wavevectors, with the long-ranged forces of the Born charges. A mode's diffusivity sums its couplings to the others by the heat flux, and we gave that sum's delta function a Gaussian's standard deviation of 0.98 meV, which is four spacings of the lower half of the modes. The modes have Bose–Einstein statistics, and the structure is frozen at every temperature. Anharmonicity, the long free paths of sound waves, any electrons' heat and a film's interfaces are left out.", "known_error": "It usually reads low, and it failed its check on films. For about 55 bulk oxide glasses at room temperature, it gave a median 0.8 of the measured value, and 0.65 to 1.1 for eight in ten. About a quarter of those were measured as diffusivities, which we multiplied by our own heat capacities. For 19 oxide and nitride films the median was 0.8 too, but that range was 0.5 to 1.6, and it predicted the changes between one laboratory's films no better than assuming none. In–Zn and In–Ga–Zn oxides read 0.45 to 0.75, and no oxide of Hf or Zr could be checked. Other temperatures are nearly unchecked, and the cold values can be much lower still, as Si₃N₄'s was at 100 K.", "at_300_k_w_per_m_k": 0.703, "along_x_y_and_z_at_300_k_w_per_m_k": [0.686, 0.746, 0.678], "by_temperature_w_per_m_k": {"100 K": 0.42, "150 K": 0.54, "200 K": 0.617, "250 K": 0.668, "300 K": 0.703, "400 K": 0.745, "500 K": 0.768, "600 K": 0.782}}, "dielectric_response": {"method": "Perturbation theory in r²SCAN+rVV10 by our DFT code, on a shifted 2×2×2 mesh, with the ions' part from the harmonic modes at Γ. One soft mode can dominate that part in a cell.", "known_error": "These weren't themselves checked against measurements. In 356 oxide cells both constants were a median 2% above those of a method in VASP, whose static constant erred by about 25% against measured oxides. That one was 1.6 to 1.8 times too high for five of nine films with much La or Zr, and only 0.4 to 0.6 of the four highest measured constants, those of Nb₂O₅, SrTa₂O₆, LaLuO₃ and a bismuth borate.", "electronic_dielectric_constant": 4.02, "static_dielectric_constant": 13.4, "mean_born_charges_e": {"Ge": 3.39, "In": 3.23, "O": -2.02, "Zn": 2.18}}, "notes_on_the_results": {"remarks": ["1 of the 6 melts showed Bragg peaks at first, and ended amorphous only when cooled again, faster."]}, "run_times": ["r²SCAN+rVV10 relaxation, perturbation theory with a field and Allen–Feldman sums in our DFT code (98 atoms): 634 s on 16 vCPUs (AMD EPYC)."]}